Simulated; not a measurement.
{"material": "amorphous Lu₀.₈Si₀.₂O₁.₆ on 4H-SiC", "family": "amorphous insulators on GaN and silicon carbide", "design": {"channel": "4H-SiC", "host": "Lu", "guest": "Si", "share": 0.2, "nitrogen": 0}, "what": "one periodic stack of amorphous Lu₀.₈Si₀.₂O₁.₆ and 4H-SiC(0001), with two interfaces", "formula": "Lu28C120H24O68Si127", "method": "Quenched from the melt with the learned potential PET-MAD, and partly relaxed in r²SCAN with the channel's inner planes held. The barriers use this stack's line-up, HSE06 edges for the channel, and dielectric-dependent PBE0 edges for the vibrating glass. The channel is two mirrored halves, whose backs are capped with hydrogen and face each other across a gap.", "check_against_measurements": {"summary": "Barriers for holes were compared with 18 photoemission values from three groups, mostly of simple oxides on GaN. A change of insulator within one group's values was 0.63 eV off, against 1.03 eV for predicting no change, but among the metal oxides alone it was hardly better than predicting no change. Barriers for electrons failed the same check (1.6 eV off, no better than no change), and oxynitrides, the interface's own dipole and the other properties are unchecked.", "properties": {"barrier for holes": {"bar": "missed, with an error in a change of 0.63 eV, where 0.5 was allowed and predicting no change gives 1.03", "least_change_taken_as_resolved": "0.65 eV"}}, "failed": {"barrier for electrons": "an error in a change of 1.63 eV, against a bar of 0.50 and 1.60 for predicting no change"}}, "known_limit": "Against 12 measured cases on GaN and SiC, ten of this method's conduction edges were within about 0.8 eV, as often high as low. MgO's was about 3 eV too low, and that of an oxide of Al and Ti 1.5 eV too high. So a change in the barrier for electrons between insulators was no better than predicting none.", "caveats": ["By our own rule, a cell is partly crystallised if its cations' strongest Bragg peak is over half a perfect crystal's. Glassy ones have 0.15 to 0.4 of it, and some lie between.", "The hybrid's gaps of these glasses can miss those of real films by about 2 eV either way. Silica's is 9.9 eV against a measured 8.9 (Afanas'ev and Stesmans, 2000), and MgO's barriers on GaN are 2.3 eV for holes and 0.1 for electrons, against a measured 1.2 and 2.8 (Supardan and colleagues, 2019)."], "quench_ps": 13.8, "partly_crystallised": false, "strongest_bragg_peak_of_the_cations": 0.291, "barriers_ev": {"electrons": 0.63, "holes": 2.324}, "r2scan_gap_at_one_k_point_ev": 2.176, "largest_force_left_ev_angstrom": 0.089, "structure_from_learned_potential": {"lattice_angstrom": [[9.228, 5.328, 0.0], [-9.228, 5.328, 0.0], [0.0, 0.0, 44.39]], "sites_fractional": [["Si", 0.9988, 0.4989, 0.6191], ["Si", 0.1633, 0.8362, 0.6153], ["Si", 0.9974, 0.004, 0.6172], ["Si", 0.1682, 0.3316, 0.6178], ["Si", 0.33, 0.6649, 0.6183], ["Si", 0.3351, 0.1633, 0.6165], ["Si", 0.5021, 0.5045, 0.6172], ["Si", 0.668, 0.8369, 0.619], ["Si", 0.493, 0.9937, 0.6165], ["Si", 0.6678, 0.3355, 0.6155], ["Si", 0.8323, 0.6672, 0.6169], ["Si", 0.8273, 0.1669, 0.6182], ["C", 0.1644, 0.6662, 0.6041], ["C", 0.3317, 0.9978, 0.6016], ["C", 0.1675, 0.166, 0.6034], ["C", 0.3325, 0.5006, 0.6036], ["C", 0.4981, 0.8299, 0.6038], ["C", 0.5001, 0.3358, 0.6031], ["C", 0.6678, 0.6701, 0.6035], ["C", 0.8311, 0.0028, 0.6035], ["C", 0.6613, 0.1641, 0.6031], ["C", 0.8357, 0.5023, 0.603], ["C", 0.9961, 0.8355, 0.6028], ["C", 0.9991, 0.3325, 0.6046], ["Si", 0.1662, 0.6661, 0.561], ["Si", 0.3333, 0.9997, 0.5598], ["Si", 0.1666, 0.1666, 0.5607], ["Si", 0.3331, 0.5002, 0.5608], ["Si", 0.4997, 0.8323, 0.5609], ["Si", 0.4999, 0.334, 0.5605], ["Si", 0.6669, 0.6676, 0.5608], ["Si", 0.8327, 0.0004, 0.5609], ["Si", 0.6656, 0.1658, 0.5605], ["Si", 0.8343, 0.5007, 0.5605], ["Si", 0.9989, 0.8338, 0.5604], ["Si", 0.9997, 0.3332, 0.5613], ["C", 0.1667, 0.5, 0.5466], ["C", 0.3333, 0.8333, 0.5466], ["C", 0.1667, 1.0, 0.5466], ["C", 0.3333, 0.3333, 0.5466], ["C", 0.5, 0.6667, 0.5466], ["C", 0.5, 0.1667, 0.5466], ["C", 0.6667, 0.5, 0.5466], ["C", 0.8333, 0.8333, 0.5466], ["C", 0.6667, 1.0, 0.5466], ["C", 0.8333, 0.3333, 0.5466], ["C", 0.0, 0.6667, 0.5466], ["C", 0.0, 0.1667, 0.5466], ["Si", 0.1667, 0.5, 0.5039], ["Si", 0.3333, 0.8333, 0.5039], ["Si", 0.1667, 1.0, 0.5039], ["Si", 0.3333, 0.3333, 0.5039], ["Si", 0.5, 0.6667, 0.5039], ["Si", 0.5, 0.1667, 0.5039], ["Si", 0.6667, 0.5, 0.5039], ["Si", 0.8333, 0.8333, 0.5039], ["Si", 0.6667, 1.0, 0.5039], ["Si", 0.8333, 0.3333, 0.5039], ["Si", 0.0, 0.6667, 0.5039], ["Si", 0.0, 0.1667, 0.5039], ["C", 0.1667, 0.6667, 0.4897], ["C", 0.3333, 0.0, 0.4897], ["C", 0.1667, 0.1667, 0.4897], ["C", 0.3333, 0.5, 0.4897], ["C", 0.5, 0.8333, 0.4897], ["C", 0.5, 0.3333, 0.4897], ["C", 0.6667, 0.6667, 0.4897], ["C", 0.8333, 0.0, 0.4897], ["C", 0.6667, 0.1667, 0.4897], ["C", 0.8333, 0.5, 0.4897], ["C", 0.0, 0.8333, 0.4897], ["C", 0.0, 0.3333, 0.4897], ["Si", 0.1667, 0.6667, 0.4472], ["Si", 0.3333, 0.0, 0.4472], ["Si", 0.1667, 0.1667, 0.4472], ["Si", 0.3333, 0.5, 0.4472], ["Si", 0.5, 0.8333, 0.4472], ["Si", 0.5, 0.3333, 0.4472], ["Si", 0.6667, 0.6667, 0.4472], ["Si", 0.8333, 0.0, 0.4472], ["Si", 0.6667, 0.1667, 0.4472], ["Si", 0.8333, 0.5, 0.4472], ["Si", 0.0, 0.8333, 0.4472], ["Si", 0.0, 0.3333, 0.4472], ["C", 1.0, 0.5, 0.4331], ["C", 0.1667, 0.8333, 0.4331], ["C", 0.0, 0.0, 0.4331], ["C", 0.1667, 0.3333, 0.4331], ["C", 0.3333, 0.6667, 0.4331], ["C", 0.3333, 0.1667, 0.4331], ["C", 0.5, 0.5, 0.4331], ["C", 0.6667, 0.8333, 0.4331], ["C", 0.5, 1.0, 0.4331], ["C", 0.6667, 0.3333, 0.4331], ["C", 0.8333, 0.6667, 0.4331], ["C", 0.8333, 0.1667, 0.4331], ["Si", 1.0, 0.5, 0.3905], ["Si", 0.1667, 0.8333, 0.3905], ["Si", 0.0, 0.0, 0.3905], ["Si", 0.1667, 0.3333, 0.3905], ["Si", 0.3333, 0.6667, 0.3905], ["Si", 0.3333, 0.1667, 0.3905], ["Si", 0.5, 0.5, 0.3905], ["Si", 0.6667, 0.8333, 0.3905], ["Si", 0.5, 1.0, 0.3905], ["Si", 0.6667, 0.3333, 0.3905], ["Si", 0.8333, 0.6667, 0.3905], ["Si", 0.8333, 0.1667, 0.3905], ["C", 0.1667, 0.6667, 0.3763], ["C", 0.3333, 0.0, 0.3763], ["C", 0.1667, 0.1667, 0.3763], ["C", 0.3333, 0.5, 0.3763], ["C", 0.5, 0.8333, 0.3763], ["C", 0.5, 0.3333, 0.3763], ["C", 0.6667, 0.6667, 0.3763], ["C", 0.8333, 0.0, 0.3763], ["C", 0.6667, 0.1667, 0.3763], ["C", 0.8333, 0.5, 0.3763], ["C", 0.0, 0.8333, 0.3763], ["C", 0.0, 0.3333, 0.3763], ["H", 0.1667, 0.6667, 0.3522], ["H", 0.3333, 0.0, 0.3522], ["H", 0.1667, 0.1667, 0.3522], ["H", 0.3333, 0.5, 0.3522], ["H", 0.5, 0.8333, 0.3522], ["H", 0.5, 0.3333, 0.3522], ["H", 0.6667, 0.6667, 0.3522], ["H", 0.8333, 0.0, 0.3522], ["H", 0.6667, 0.1667, 0.3522], ["H", 0.8333, 0.5, 0.3522], ["H", 0.0, 0.8333, 0.3522], ["H", 0.0, 0.3333, 0.3522], ["Si", 0.0055, 0.5035, 0.9992], ["Si", 0.1697, 0.8367, 0.9991], ["Si", 0.0029, 0.9991, 0.9995], ["Si", 0.1621, 0.329, 0.0006], ["Si", 0.3351, 0.6716, 0.0012], ["Si", 0.3378, 0.1749, 0.9968], ["Si", 0.5038, 0.5023, 0.0086], ["Si", 0.6689, 0.8374, 0.0014], ["Si", 0.4988, 0.0003, 0.9972], ["Si", 0.673, 0.333, 0.0005], ["Si", 0.8387, 0.6668, 0.999], ["Si", 0.8369, 0.1683, 0.9984], ["C", 0.1693, 0.6703, 0.0145], ["C", 0.3355, 0.0061, 0.0126], ["C", 0.1694, 0.1672, 0.0137], ["C", 0.3337, 0.5, 0.0136], ["C", 0.5015, 0.8359, 0.0145], ["C", 0.5048, 0.3353, 0.0144], ["C", 0.6709, 0.6694, 0.0143], ["C", 0.8372, 0.0023, 0.0139], ["C", 0.6677, 0.1641, 0.0134], ["C", 0.8367, 0.5009, 0.0142], ["C", 0.0021, 0.8336, 0.0142], ["C", 0.0009, 0.3348, 0.0146], ["Si", 0.1668, 0.6678, 0.0567], ["Si", 0.3335, 0.0013, 0.0556], ["Si", 0.1668, 0.1657, 0.0563], ["Si", 0.3325, 0.4999, 0.0575], ["Si", 0.5001, 0.8349, 0.0567], ["Si", 0.5006, 0.3325, 0.0574], ["Si", 0.6683, 0.6677, 0.0576], ["Si", 0.8343, 0.0013, 0.0565], ["Si", 0.667, 0.1657, 0.0561], ["Si", 0.8346, 0.5003, 0.0565], ["Si", 0.0009, 0.8334, 0.0564], ["Si", 0.9993, 0.3331, 0.0566], ["C", 0.1667, 0.5, 0.0708], ["C", 0.3333, 0.8333, 0.0708], ["C", 0.1667, 1.0, 0.0708], ["C", 0.3333, 0.3333, 0.0708], ["C", 0.5, 0.6667, 0.0708], ["C", 0.5, 0.1667, 0.0708], ["C", 0.6667, 0.5, 0.0708], ["C", 0.8333, 0.8333, 0.0708], ["C", 0.6667, 1.0, 0.0708], ["C", 0.8333, 0.3333, 0.0708], ["C", 0.0, 0.6667, 0.0708], ["C", 0.0, 0.1667, 0.0708], ["Si", 0.1667, 0.5, 0.1134], ["Si", 0.3333, 0.8333, 0.1134], ["Si", 0.1667, 1.0, 0.1134], ["Si", 0.3333, 0.3333, 0.1134], ["Si", 0.5, 0.6667, 0.1134], ["Si", 0.5, 0.1667, 0.1134], ["Si", 0.6667, 0.5, 0.1134], ["Si", 0.8333, 0.8333, 0.1134], ["Si", 0.6667, 1.0, 0.1134], ["Si", 0.8333, 0.3333, 0.1134], ["Si", 0.0, 0.6667, 0.1134], ["Si", 0.0, 0.1667, 0.1134], ["C", 0.1667, 0.6667, 0.1276], ["C", 0.3333, 0.0, 0.1276], ["C", 0.1667, 0.1667, 0.1276], ["C", 0.3333, 0.5, 0.1276], ["C", 0.5, 0.8333, 0.1276], ["C", 0.5, 0.3333, 0.1276], ["C", 0.6667, 0.6667, 0.1276], ["C", 0.8333, 0.0, 0.1276], ["C", 0.6667, 0.1667, 0.1276], ["C", 0.8333, 0.5, 0.1276], ["C", 0.0, 0.8333, 0.1276], ["C", 0.0, 0.3333, 0.1276], ["Si", 0.1667, 0.6667, 0.1702], ["Si", 0.3333, 0.0, 0.1702], ["Si", 0.1667, 0.1667, 0.1702], ["Si", 0.3333, 0.5, 0.1702], ["Si", 0.5, 0.8333, 0.1702], ["Si", 0.5, 0.3333, 0.1702], ["Si", 0.6667, 0.6667, 0.1702], ["Si", 0.8333, 0.0, 0.1702], ["Si", 0.6667, 0.1667, 0.1702], ["Si", 0.8333, 0.5, 0.1702], ["Si", 0.0, 0.8333, 0.1702], ["Si", 0.0, 0.3333, 0.1702], ["C", 1.0, 0.5, 0.1842], ["C", 0.1667, 0.8333, 0.1842], ["C", 0.0, 0.0, 0.1842], ["C", 0.1667, 0.3333, 0.1842], ["C", 0.3333, 0.6667, 0.1842], ["C", 0.3333, 0.1667, 0.1842], ["C", 0.5, 0.5, 0.1842], ["C", 0.6667, 0.8333, 0.1842], ["C", 0.5, 1.0, 0.1842], ["C", 0.6667, 0.3333, 0.1842], ["C", 0.8333, 0.6667, 0.1842], ["C", 0.8333, 0.1667, 0.1842], ["Si", 1.0, 0.5, 0.2269], ["Si", 0.1667, 0.8333, 0.2269], ["Si", 0.0, 0.0, 0.2269], ["Si", 0.1667, 0.3333, 0.2269], ["Si", 0.3333, 0.6667, 0.2269], ["Si", 0.3333, 0.1667, 0.2269], ["Si", 0.5, 0.5, 0.2269], ["Si", 0.6667, 0.8333, 0.2269], ["Si", 0.5, 1.0, 0.2269], ["Si", 0.6667, 0.3333, 0.2269], ["Si", 0.8333, 0.6667, 0.2269], ["Si", 0.8333, 0.1667, 0.2269], ["C", 0.1667, 0.6667, 0.2411], ["C", 0.3333, 0.0, 0.2411], ["C", 0.1667, 0.1667, 0.2411], ["C", 0.3333, 0.5, 0.2411], ["C", 0.5, 0.8333, 0.2411], ["C", 0.5, 0.3333, 0.2411], ["C", 0.6667, 0.6667, 0.2411], ["C", 0.8333, 0.0, 0.2411], ["C", 0.6667, 0.1667, 0.2411], ["C", 0.8333, 0.5, 0.2411], ["C", 0.0, 0.8333, 0.2411], ["C", 0.0, 0.3333, 0.2411], ["H", 0.1667, 0.6667, 0.2652], ["H", 0.3333, 0.0, 0.2652], ["H", 0.1667, 0.1667, 0.2652], ["H", 0.3333, 0.5, 0.2652], ["H", 0.5, 0.8333, 0.2652], ["H", 0.5, 0.3333, 0.2652], ["H", 0.6667, 0.6667, 0.2652], ["H", 0.8333, 0.0, 0.2652], ["H", 0.6667, 0.1667, 0.2652], ["H", 0.8333, 0.5, 0.2652], ["H", 0.0, 0.8333, 0.2652], ["H", 0.0, 0.3333, 0.2652], ["O", 0.8404, 0.5374, 0.7857], ["O", 0.0096, 0.9982, 0.9627], ["Lu", 0.3096, 0.4936, 0.9363], ["O", 0.2644, 0.6001, 0.9019], ["Lu", 0.8529, 0.3618, 0.9342], ["O", 0.3631, 0.2176, 0.9613], ["O", 0.4131, 0.0188, 0.7184], ["O", 0.9158, 0.8284, 0.7696], ["O", 0.6719, 0.8437, 0.6559], ["O", 0.674, 0.3274, 0.9641], ["O", 0.2097, 0.384, 0.7901], ["O", 0.8756, 0.4403, 0.7294], ["O", 0.1698, 0.941, 0.7494], ["O", 0.1818, 0.3315, 0.6548], ["O", 0.0741, 0.7169, 0.7045], ["Lu", 0.8706, 0.0644, 0.6895], ["Lu", 0.1477, 0.454, 0.6868], ["O", 0.1575, 0.3266, 0.964], ["O", 0.6984, 0.3593, 0.8319], ["Lu", 0.6476, 0.4014, 0.7469], ["O", 0.0159, 0.2689, 0.714], ["Lu", 0.3278, 0.8138, 0.9323], ["Lu", 0.3906, 0.324, 0.6809], ["O", 0.6643, 0.8177, 0.721], ["O", 0.1285, 0.2568, 0.8428], ["Si", 0.068, 0.7102, 0.8685], ["O", 0.5313, 0.796, 0.9148], ["O", 0.3222, 0.6613, 0.6563], ["O", 0.3388, 0.4659, 0.7082], ["Lu", 0.865, 0.2533, 0.7476], ["Si", 0.3227, 0.0808, 0.7368], ["Si", 0.0292, 0.9727, 0.7514], ["Lu", 0.6058, 0.1572, 0.6809], ["Lu", 0.9979, 0.828, 0.9327], ["Lu", 0.552, 0.9117, 0.7417], ["O", 0.643, 0.6781, 0.8617], ["O", 0.1889, 0.7922, 0.841], ["O", 0.3894, 0.7499, 0.7139], ["O", 0.0065, 0.5397, 0.8657], ["O", 0.8407, 0.6716, 0.963], ["O", 0.2708, 0.1729, 0.7167], ["O", 0.8251, 0.9982, 0.8348], ["Si", 0.2705, 0.3871, 0.8233], ["O", 0.4352, 0.9814, 0.8051], ["O", 0.4835, 0.343, 0.8877], ["Lu", 0.5144, 0.6831, 0.6867], ["O", 0.213, 0.3198, 0.9046], ["O", 0.9344, 0.269, 0.9031], ["O", 0.7123, 0.1036, 0.7153], ["Lu", 0.6254, 0.9407, 0.8126], ["O", 0.9258, 0.344, 0.801], ["Lu", 0.5496, 0.3764, 0.9332], ["Lu", 0.1047, 0.4168, 0.8753], ["O", 0.0782, 0.1231, 0.7682], ["O", 0.4753, 0.9773, 0.6538], ["O", 0.8502, 0.1771, 0.9619], ["Si", 0.3539, 0.9238, 0.8384], ["O", 0.6742, 0.2638, 0.7791], ["O", 0.1584, 0.8499, 0.6518], ["O", 0.305, 0.527, 0.8426], ["O", 0.9242, 0.7263, 0.8633], ["O", 0.5083, 0.5166, 0.6542], ["Lu", 0.9762, 0.6691, 0.7489], ["O", 0.0556, 0.0209, 0.8962], ["O", 0.77, 0.0651, 0.7768], ["O", 0.3836, 0.3284, 0.8262], ["O", 0.5418, 0.5754, 0.9385], ["O", 0.1429, 0.7878, 0.9009], ["O", 0.6718, 0.8365, 0.9653], ["Lu", 0.6842, 0.7124, 0.759], ["O", 0.9983, 0.4945, 0.6567], ["O", 0.5533, 0.7854, 0.7801], ["O", 0.1691, 0.8339, 0.9621], ["Lu", 0.6985, 0.5048, 0.8679], ["O", 0.4674, 0.8788, 0.853], ["Lu", 0.0181, 0.16, 0.93], ["Lu", 0.4559, 0.6904, 0.8715], ["O", 0.359, 0.0708, 0.8502], ["O", 0.5214, 0.49, 0.7607], ["Lu", 0.853, 0.8758, 0.8696], ["Lu", 0.2974, 0.3454, 0.7506], ["Si", 0.7998, 0.3861, 0.8022], ["O", 0.4065, 0.1965, 0.7637], ["O", 0.786, 0.6227, 0.7246], ["Lu", 0.267, 0.1953, 0.8745], ["O", 0.7897, 0.8146, 0.9158], ["O", 0.4805, 0.981, 0.9612], ["O", 0.8371, 0.6671, 0.6545], ["O", 0.0121, 0.5062, 0.963], ["Lu", 0.9703, 0.1652, 0.8055], ["Lu", 0.9945, 0.8423, 0.6804], ["Lu", 0.8249, 0.5017, 0.6854], ["O", 0.9719, 0.9631, 0.7171], ["Lu", 0.2948, 0.8292, 0.6847], ["O", 0.584, 0.3303, 0.7029], ["Lu", 0.481, 0.208, 0.8108], ["Si", 0.6379, 0.7561, 0.9333], ["O", 0.9892, 0.0083, 0.6544], ["O", 0.7537, 0.462, 0.9096], ["O", 0.6837, 0.3428, 0.652], ["O", 0.8085, 0.1647, 0.6552], ["O", 0.3291, 0.666, 0.9646], ["O", 0.3482, 0.1552, 0.6526]]}, "structure_after_r2scan": {"lattice_angstrom": [[9.228, 5.328, 0.0], [-9.228, 5.328, 0.0], [0.0, 0.0, 44.39]], "sites_fractional": [["Si", 0.9981, 0.4982, 0.6188], ["Si", 0.1627, 0.8366, 0.6151], ["Si", 0.9951, 0.0026, 0.6174], ["Si", 0.1673, 0.3295, 0.6174], ["Si", 0.3288, 0.6633, 0.6178], ["Si", 0.337, 0.1623, 0.6164], ["Si", 0.5006, 0.5024, 0.6174], ["Si", 0.6657, 0.8343, 0.6188], ["Si", 0.4912, 0.9907, 0.6165], ["Si", 0.6676, 0.3347, 0.6156], ["Si", 0.832, 0.667, 0.6168], ["Si", 0.8251, 0.1645, 0.6187], ["C", 0.1636, 0.6662, 0.6041], ["C", 0.3314, 0.9968, 0.6013], ["C", 0.1675, 0.1641, 0.6036], ["C", 0.3315, 0.4989, 0.6035], ["C", 0.4973, 0.8283, 0.6035], ["C", 0.5001, 0.3353, 0.603], ["C", 0.6664, 0.6681, 0.6037], ["C", 0.8293, 0.0011, 0.6035], ["C", 0.66, 0.1627, 0.6033], ["C", 0.835, 0.5015, 0.603], ["C", 0.9953, 0.8349, 0.6027], ["C", 0.9979, 0.3309, 0.6048], ["Si", 0.1661, 0.6661, 0.561], ["Si", 0.3333, 0.9996, 0.5598], ["Si", 0.1667, 0.166, 0.5608], ["Si", 0.3331, 0.5, 0.5608], ["Si", 0.4996, 0.8321, 0.5609], ["Si", 0.4999, 0.3339, 0.5606], ["Si", 0.6667, 0.6672, 0.5609], ["Si", 0.8323, 0.0001, 0.561], ["Si", 0.6652, 0.1654, 0.5607], ["Si", 0.8342, 0.5006, 0.5606], ["Si", 0.9987, 0.8337, 0.5604], ["Si", 0.9994, 0.3327, 0.5614], ["C", 0.1667, 0.5, 0.5466], ["C", 0.3333, 0.8333, 0.5466], ["C", 0.1667, 1.0, 0.5466], ["C", 0.3333, 0.3333, 0.5466], ["C", 0.5, 0.6667, 0.5466], ["C", 0.5, 0.1667, 0.5466], ["C", 0.6667, 0.5, 0.5466], ["C", 0.8333, 0.8333, 0.5466], ["C", 0.6667, 1.0, 0.5466], ["C", 0.8333, 0.3333, 0.5466], ["C", 0.0, 0.6667, 0.5466], ["C", 0.0, 0.1667, 0.5466], ["Si", 0.1667, 0.5, 0.5039], ["Si", 0.3333, 0.8333, 0.5039], ["Si", 0.1667, 1.0, 0.5039], ["Si", 0.3333, 0.3333, 0.5039], ["Si", 0.5, 0.6667, 0.5039], ["Si", 0.5, 0.1667, 0.5039], ["Si", 0.6667, 0.5, 0.5039], ["Si", 0.8333, 0.8333, 0.5039], ["Si", 0.6667, 1.0, 0.5039], ["Si", 0.8333, 0.3333, 0.5039], ["Si", 0.0, 0.6667, 0.5039], ["Si", 0.0, 0.1667, 0.5039], ["C", 0.1667, 0.6667, 0.4897], ["C", 0.3333, 0.0, 0.4897], ["C", 0.1667, 0.1667, 0.4897], ["C", 0.3333, 0.5, 0.4897], ["C", 0.5, 0.8333, 0.4897], ["C", 0.5, 0.3333, 0.4897], ["C", 0.6667, 0.6667, 0.4897], ["C", 0.8333, 0.0, 0.4897], ["C", 0.6667, 0.1667, 0.4897], ["C", 0.8333, 0.5, 0.4897], ["C", 0.0, 0.8333, 0.4897], ["C", 0.0, 0.3333, 0.4897], ["Si", 0.1667, 0.6667, 0.4472], ["Si", 0.3333, 0.0, 0.4472], ["Si", 0.1667, 0.1667, 0.4472], ["Si", 0.3333, 0.5, 0.4472], ["Si", 0.5, 0.8333, 0.4472], ["Si", 0.5, 0.3333, 0.4472], ["Si", 0.6667, 0.6667, 0.4472], ["Si", 0.8333, 0.0, 0.4472], ["Si", 0.6667, 0.1667, 0.4472], ["Si", 0.8333, 0.5, 0.4472], ["Si", 0.0, 0.8333, 0.4472], ["Si", 0.0, 0.3333, 0.4472], ["C", 1.0, 0.5, 0.4331], ["C", 0.1667, 0.8333, 0.4331], ["C", 0.0, 0.0, 0.4331], ["C", 0.1667, 0.3333, 0.4331], ["C", 0.3333, 0.6667, 0.4331], ["C", 0.3333, 0.1667, 0.4331], ["C", 0.5, 0.5, 0.4331], ["C", 0.6667, 0.8333, 0.4331], ["C", 0.5, 1.0, 0.4331], ["C", 0.6667, 0.3333, 0.4331], ["C", 0.8333, 0.6667, 0.4331], ["C", 0.8333, 0.1667, 0.4331], ["Si", 1.0, 0.5, 0.3905], ["Si", 0.1667, 0.8333, 0.3905], ["Si", 0.0, 0.0, 0.3905], ["Si", 0.1667, 0.3333, 0.3905], ["Si", 0.3333, 0.6667, 0.3905], ["Si", 0.3333, 0.1667, 0.3905], ["Si", 0.5, 0.5, 0.3905], ["Si", 0.6667, 0.8333, 0.3905], ["Si", 0.5, 1.0, 0.3905], ["Si", 0.6667, 0.3333, 0.3905], ["Si", 0.8333, 0.6667, 0.3905], ["Si", 0.8333, 0.1667, 0.3905], ["C", 0.1667, 0.6667, 0.3763], ["C", 0.3333, 0.0, 0.3763], ["C", 0.1667, 0.1667, 0.3763], ["C", 0.3333, 0.5, 0.3763], ["C", 0.5, 0.8333, 0.3763], ["C", 0.5, 0.3333, 0.3763], ["C", 0.6667, 0.6667, 0.3763], ["C", 0.8333, 0.0, 0.3763], ["C", 0.6667, 0.1667, 0.3763], ["C", 0.8333, 0.5, 0.3763], ["C", 0.0, 0.8333, 0.3763], ["C", 0.0, 0.3333, 0.3763], ["H", 0.1667, 0.6667, 0.3522], ["H", 0.3333, 0.0, 0.3522], ["H", 0.1667, 0.1667, 0.3522], ["H", 0.3333, 0.5, 0.3522], ["H", 0.5, 0.8333, 0.3522], ["H", 0.5, 0.3333, 0.3522], ["H", 0.6667, 0.6667, 0.3522], ["H", 0.8333, 0.0, 0.3522], ["H", 0.6667, 0.1667, 0.3522], ["H", 0.8333, 0.5, 0.3522], ["H", 0.0, 0.8333, 0.3522], ["H", 0.0, 0.3333, 0.3522], ["Si", 0.004, 0.502, 0.9992], ["Si", 0.1688, 0.8354, 0.9992], ["Si", 0.0019, 0.9977, 0.9997], ["Si", 0.1608, 0.3276, 0.0008], ["Si", 0.334, 0.6699, 0.0013], ["Si", 0.337, 0.174, 0.997], ["Si", 0.5033, 0.5016, 0.0081], ["Si", 0.6677, 0.8358, 0.0015], ["Si", 0.4976, 0.9985, 0.9972], ["Si", 0.672, 0.3316, 0.0006], ["Si", 0.8372, 0.6655, 0.9991], ["Si", 0.8358, 0.1666, 0.9986], ["C", 0.1683, 0.6689, 0.0144], ["C", 0.3348, 0.0049, 0.0125], ["C", 0.1684, 0.166, 0.0137], ["C", 0.3326, 0.4986, 0.0137], ["C", 0.5008, 0.8346, 0.0144], ["C", 0.5043, 0.3346, 0.0142], ["C", 0.6699, 0.6685, 0.0145], ["C", 0.8362, 0.0007, 0.0139], ["C", 0.6667, 0.1628, 0.0133], ["C", 0.8358, 0.4999, 0.0141], ["C", 0.0015, 0.8325, 0.0141], ["C", 0.9999, 0.3339, 0.0145], ["Si", 0.1665, 0.6675, 0.0566], ["Si", 0.3332, 0.001, 0.0555], ["Si", 0.1665, 0.1653, 0.0562], ["Si", 0.3325, 0.4996, 0.0575], ["Si", 0.4999, 0.8347, 0.0566], ["Si", 0.5006, 0.3327, 0.0574], ["Si", 0.6681, 0.6673, 0.0575], ["Si", 0.8341, 0.001, 0.0564], ["Si", 0.6668, 0.1653, 0.0559], ["Si", 0.8346, 0.5001, 0.0564], ["Si", 0.0008, 0.8331, 0.0563], ["Si", 0.999, 0.3329, 0.0565], ["C", 0.1667, 0.5, 0.0708], ["C", 0.3333, 0.8333, 0.0708], ["C", 0.1667, 1.0, 0.0708], ["C", 0.3333, 0.3333, 0.0708], ["C", 0.5, 0.6667, 0.0708], ["C", 0.5, 0.1667, 0.0708], ["C", 0.6667, 0.5, 0.0708], ["C", 0.8333, 0.8333, 0.0708], ["C", 0.6667, 1.0, 0.0708], ["C", 0.8333, 0.3333, 0.0708], ["C", 0.0, 0.6667, 0.0708], ["C", 0.0, 0.1667, 0.0708], ["Si", 0.1667, 0.5, 0.1134], ["Si", 0.3333, 0.8333, 0.1134], ["Si", 0.1667, 1.0, 0.1134], ["Si", 0.3333, 0.3333, 0.1134], ["Si", 0.5, 0.6667, 0.1134], ["Si", 0.5, 0.1667, 0.1134], ["Si", 0.6667, 0.5, 0.1134], ["Si", 0.8333, 0.8333, 0.1134], ["Si", 0.6667, 1.0, 0.1134], ["Si", 0.8333, 0.3333, 0.1134], ["Si", 0.0, 0.6667, 0.1134], ["Si", 0.0, 0.1667, 0.1134], ["C", 0.1667, 0.6667, 0.1276], ["C", 0.3333, 0.0, 0.1276], ["C", 0.1667, 0.1667, 0.1276], ["C", 0.3333, 0.5, 0.1276], ["C", 0.5, 0.8333, 0.1276], ["C", 0.5, 0.3333, 0.1276], ["C", 0.6667, 0.6667, 0.1276], ["C", 0.8333, 0.0, 0.1276], ["C", 0.6667, 0.1667, 0.1276], ["C", 0.8333, 0.5, 0.1276], ["C", 0.0, 0.8333, 0.1276], ["C", 0.0, 0.3333, 0.1276], ["Si", 0.1667, 0.6667, 0.1702], ["Si", 0.3333, 0.0, 0.1702], ["Si", 0.1667, 0.1667, 0.1702], ["Si", 0.3333, 0.5, 0.1702], ["Si", 0.5, 0.8333, 0.1702], ["Si", 0.5, 0.3333, 0.1702], ["Si", 0.6667, 0.6667, 0.1702], ["Si", 0.8333, 0.0, 0.1702], ["Si", 0.6667, 0.1667, 0.1702], ["Si", 0.8333, 0.5, 0.1702], ["Si", 0.0, 0.8333, 0.1702], ["Si", 0.0, 0.3333, 0.1702], ["C", 1.0, 0.5, 0.1842], ["C", 0.1667, 0.8333, 0.1842], ["C", 0.0, 0.0, 0.1842], ["C", 0.1667, 0.3333, 0.1842], ["C", 0.3333, 0.6667, 0.1842], ["C", 0.3333, 0.1667, 0.1842], ["C", 0.5, 0.5, 0.1842], ["C", 0.6667, 0.8333, 0.1842], ["C", 0.5, 1.0, 0.1842], ["C", 0.6667, 0.3333, 0.1842], ["C", 0.8333, 0.6667, 0.1842], ["C", 0.8333, 0.1667, 0.1842], ["Si", 1.0, 0.5, 0.2269], ["Si", 0.1667, 0.8333, 0.2269], ["Si", 0.0, 0.0, 0.2269], ["Si", 0.1667, 0.3333, 0.2269], ["Si", 0.3333, 0.6667, 0.2269], ["Si", 0.3333, 0.1667, 0.2269], ["Si", 0.5, 0.5, 0.2269], ["Si", 0.6667, 0.8333, 0.2269], ["Si", 0.5, 1.0, 0.2269], ["Si", 0.6667, 0.3333, 0.2269], ["Si", 0.8333, 0.6667, 0.2269], ["Si", 0.8333, 0.1667, 0.2269], ["C", 0.1667, 0.6667, 0.2411], ["C", 0.3333, 0.0, 0.2411], ["C", 0.1667, 0.1667, 0.2411], ["C", 0.3333, 0.5, 0.2411], ["C", 0.5, 0.8333, 0.2411], ["C", 0.5, 0.3333, 0.2411], ["C", 0.6667, 0.6667, 0.2411], ["C", 0.8333, 0.0, 0.2411], ["C", 0.6667, 0.1667, 0.2411], ["C", 0.8333, 0.5, 0.2411], ["C", 0.0, 0.8333, 0.2411], ["C", 0.0, 0.3333, 0.2411], ["H", 0.1667, 0.6667, 0.2652], ["H", 0.3333, 0.0, 0.2652], ["H", 0.1667, 0.1667, 0.2652], ["H", 0.3333, 0.5, 0.2652], ["H", 0.5, 0.8333, 0.2652], ["H", 0.5, 0.3333, 0.2652], ["H", 0.6667, 0.6667, 0.2652], ["H", 0.8333, 0.0, 0.2652], ["H", 0.6667, 0.1667, 0.2652], ["H", 0.8333, 0.5, 0.2652], ["H", 0.0, 0.8333, 0.2652], ["H", 0.0, 0.3333, 0.2652], ["O", 0.8393, 0.5323, 0.7847], ["O", 0.0083, 0.9949, 0.9627], ["Lu", 0.3077, 0.4896, 0.9364], ["O", 0.2607, 0.595, 0.9018], ["Lu", 0.849, 0.3553, 0.9347], ["O", 0.3618, 0.2172, 0.9613], ["O", 0.3928, 0.008, 0.717], ["O", 0.9037, 0.8235, 0.7699], ["O", 0.6644, 0.8369, 0.6559], ["O", 0.6716, 0.3246, 0.9641], ["O", 0.204, 0.3808, 0.79], ["O", 0.8731, 0.4364, 0.7275], ["O", 0.1566, 0.9339, 0.7495], ["O", 0.1804, 0.3257, 0.6543], ["O", 0.0657, 0.7104, 0.7037], ["Lu", 0.8262, 0.0255, 0.689], ["Lu", 0.1167, 0.4234, 0.6867], ["O", 0.1555, 0.3242, 0.9641], ["O", 0.6905, 0.3543, 0.8307], ["Lu", 0.6402, 0.3992, 0.7456], ["O", 0.9883, 0.24, 0.7124], ["Lu", 0.3247, 0.8099, 0.9329], ["Lu", 0.368, 0.3159, 0.6803], ["O", 0.6558, 0.8251, 0.7183], ["O", 0.1267, 0.2503, 0.8424], ["Si", 0.0656, 0.7052, 0.8683], ["O", 0.5281, 0.7903, 0.915], ["O", 0.3201, 0.6577, 0.6557], ["O", 0.3169, 0.4569, 0.7084], ["Lu", 0.847, 0.2395, 0.7456], ["Si", 0.3078, 0.0732, 0.736], ["Si", 0.0164, 0.967, 0.7513], ["Lu", 0.5806, 0.1542, 0.6801], ["Lu", 0.9952, 0.8241, 0.933], ["Lu", 0.5317, 0.9058, 0.7416], ["O", 0.6388, 0.6729, 0.8621], ["O", 0.1859, 0.7864, 0.8406], ["O", 0.3764, 0.7401, 0.7148], ["O", 0.0045, 0.5348, 0.8657], ["O", 0.8373, 0.6691, 0.963], ["O", 0.2539, 0.1637, 0.7161], ["O", 0.82, 0.9913, 0.8343], ["Si", 0.2675, 0.3824, 0.8228], ["O", 0.4296, 0.9732, 0.804], ["O", 0.4788, 0.3343, 0.8874], ["Lu", 0.4963, 0.6721, 0.686], ["O", 0.2116, 0.3148, 0.9046], ["O", 0.9325, 0.2646, 0.9033], ["O", 0.685, 0.0969, 0.7147], ["Lu", 0.6207, 0.9312, 0.8117], ["O", 0.9171, 0.3348, 0.8014], ["Lu", 0.5467, 0.3711, 0.9331], ["Lu", 0.1013, 0.411, 0.8753], ["O", 0.0704, 0.1187, 0.768], ["O", 0.469, 0.9679, 0.6535], ["O", 0.8487, 0.174, 0.962], ["Si", 0.3506, 0.9182, 0.8376], ["O", 0.6676, 0.2603, 0.7777], ["O", 0.1584, 0.8539, 0.6515], ["O", 0.3025, 0.5216, 0.8427], ["O", 0.9216, 0.7209, 0.8628], ["O", 0.5019, 0.5102, 0.6546], ["Lu", 0.9701, 0.6668, 0.7483], ["O", 0.0524, 0.0156, 0.8963], ["O", 0.7634, 0.0574, 0.7761], ["O", 0.3825, 0.3262, 0.8246], ["O", 0.5404, 0.5713, 0.9389], ["O", 0.1406, 0.7842, 0.9005], ["O", 0.6695, 0.833, 0.9653], ["Lu", 0.678, 0.7136, 0.7558], ["O", 0.9962, 0.4943, 0.6564], ["O", 0.5433, 0.7783, 0.7784], ["O", 0.1672, 0.8313, 0.9621], ["Lu", 0.6917, 0.4963, 0.8676], ["O", 0.4653, 0.8749, 0.8524], ["Lu", 0.0162, 0.1571, 0.9307], ["Lu", 0.4523, 0.6867, 0.8717], ["O", 0.3559, 0.0658, 0.8493], ["O", 0.5163, 0.4903, 0.7591], ["Lu", 0.8505, 0.8703, 0.8694], ["Lu", 0.2917, 0.3409, 0.751], ["Si", 0.7938, 0.3801, 0.8013], ["O", 0.3967, 0.1899, 0.7626], ["O", 0.7782, 0.6196, 0.7237], ["Lu", 0.2607, 0.1881, 0.8743], ["O", 0.7871, 0.8113, 0.9158], ["O", 0.4788, 0.9784, 0.9611], ["O", 0.8385, 0.67, 0.6544], ["O", 0.0084, 0.503, 0.9628], ["Lu", 0.964, 0.1608, 0.8052], ["Lu", 0.9956, 0.8451, 0.6803], ["Lu", 0.8212, 0.5021, 0.6845], ["O", 0.9555, 0.9523, 0.7174], ["Lu", 0.2831, 0.8132, 0.6836], ["O", 0.5665, 0.3294, 0.7024], ["Lu", 0.4755, 0.2016, 0.8096], ["Si", 0.6357, 0.7519, 0.9336], ["O", 0.9812, 0.0043, 0.6544], ["O", 0.7501, 0.4546, 0.9092], ["O", 0.6841, 0.3419, 0.6521], ["O", 0.8024, 0.1577, 0.6554], ["O", 0.3278, 0.6624, 0.9646], ["O", 0.3602, 0.1571, 0.6525]]}, "definitions": "The barrier for holes is the channel's valence edge less the insulator's, and that for electrons is the insulator's conduction edge less the channel's. By our own rule, the glass's valence edge passes over one filled level for every 20 anions, which in oxides usually puts it 0.2 to 0.7 eV under the highest, and with nitrogen can put it further. Its conduction edge passes over up to as many empty levels that are spread over fewer than ten atoms.", "run_times": ["r²SCAN and HSE06 on the channel's crystal (8 atoms): 8 s on 16 vCPUs (Intel Xeon).", "melt, quench and vibrations of the glass with PET-MAD, 6 runs (104 atoms): 1,004 to 2,505 s each on 4 vCPUs (AMD EPYC, Intel Xeon).", "r²SCAN relaxation of the glass in the DFT code, 6 runs (104 atoms): 158 to 762 s each on 16 vCPUs (AMD EPYC, Intel Xeon).", "levels of the glass in the DFT code, once with HSE06 and twice with dielectric-dependent PBE0, 6 runs (104 atoms): 435 to 1,070 s each on 16 vCPUs (AMD EPYC, Intel Xeon).", "melt and quench of the insulator on the channel with PET-MAD, 10 runs (271 atoms): 732 to 2,249 s each on 16 vCPUs (AMD EPYC, Intel Xeon).", "r²SCAN relaxation of the stack in the DFT code, 10 runs (367 atoms): 193 to 466 s each on 16 vCPUs (AMD EPYC, Intel Xeon)."]}